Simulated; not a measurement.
{"formula": "PdPtCu3", "space_group": "C2/m", "property": "optical response and colour of a metal", "method": {"name": "r²SCAN", "program": "dft", "known_error": "In our tests on 21 metals, its reflectance near 633 nm missed the measured one by 4 percentage points in the median, but by 19 to 28 in copper, TiN and AuAl₂, and in an earlier test by 38 in VN."}, "notes": ["The spectrum is that of independent particles, without local fields or spin–orbit coupling. The free electrons' damping isn't calculated, but taken as 0.1 eV. The transitions between bands are smeared by 0.1 eV, and their lifetimes, which would smooth peaks and dips, are left out.", "A reflectance is a flat surface's at normal incidence, and the colour is that of its mirror reflection in daylight. They and ε are means over polarisations. The film is free-standing and has that mean ε, and the sunlight is AM1.5G. The sphere is far smaller than the wavelength, and a value for a range is a mean over photon energy.", "r²SCAN puts the filled d bands of Cu too high, so any transitions from them begin too low, in a true metal by some tenths of an eV.", "The lowest plasmon is taken as the first energy at which ε₁ rises through zero with an ε₂ under 2, or under 5 if that zero is sharp."], "values": {"unscreened_plasma_energy_of_free_electrons_eV": 5.64, "least_unscreened_plasma_energy_over_polarisations_eV": 5.15, "polarisation_of_plasmon_and_onset": "in the direction in which the crystal conducts best", "lowest_plasmon_eV": null, "interband_onset_eV": null, "reflectance_percent": {"450 nm": 58, "550 nm": 64, "633 nm": 66, "650 nm": 67}, "permittivity_at_633_nm": {"ε1": -11, "ε2": 19}, "interband_ε2": {"0.5 eV": 51, "0.75 eV": 42, "1 eV": 40, "1.25 eV": 39, "1.5 eV": 29, "2 eV": 18, "3 eV": 10, "5 eV": 5.3}, "plasmonic_quality_−ε1/ε2_at_633_nm": 0.59, "colour_CIELAB": {"L*": 84, "a*": 0, "b*": 5, "C*": 5}, "sunlight_absorbed_by_an_opaque_piece_percent": 32, "daylight_through_a_10_nm_film_percent": 24, "width_of_hyperbolic_range_eV": 0.0, "absorption_of_a_small_sphere_in_water_um2_per_um3": {"400 to 700 nm": 18, "700 to 1350 nm": 3.8}, "mean_interband_ε2_from_800_to_2500_nm": 40}, "structure": {"cell": {"a": 13.175, "b": 3.815, "c": 5.237, "beta": 98.15}, "sites": [["Pd", "4i", 0.1005, 0, 0.0333], ["Pt", "4i", 0.3002, 0, 0.6545], ["Cu", "4i", 0.0954, 0, 0.5388], ["Cu", "4i", 0.3029, 0, 0.1578], ["Cu", "4i", 0.4997, 0, 0.2579]], "relaxed_in": "r²SCAN", "starting_structure": "a calculated one from the Alexandria database"}, "ground_state": {"method": "r²SCAN", "program": "dft", "energy_above_hull_meV_per_atom": 26, "magnetic_order": "none"}, "notes_on_the_results": {"notes": ["The free electrons' plasma energy is 5.64 eV (6.1 at 34° from c, 5.6 along b and 5.1 at 42° from a). The plasmon is given for light polarised in the direction in which the crystal conducts best. That polarisation's ε₁ first rises through zero at 7.54 eV, but with an ε₂ of 3.0 that is too damped to count as a plasmon. With such a loss a zero counts only if its width is under a fifth of its energy, and this one's width is 7.26 eV. That polarisation has no plasmon up to 24 eV.", "For light polarised in the direction in which the crystal conducts best, the ε₂ of the transitions between bands is already over 1 at 0.3 eV, the lowest energy that is looked at, so no onset is given.", "At 633 nm, depending on the polarisation, the reflectance runs from 63 to 69%, a contrast of 6 points.", "The absorption of a small sphere of it in water has no strong, clear peak between 0.5 and 5 eV, but rises to 81 μm² per μm³ by 5 eV. The sphere's plasmon needs ε₁ near −3.5 and a small ε₂.", "From 7.45 eV to 7.76 eV, ε₁ is negative for one polarisation and positive for another. But to count as hyperbolic it has to be larger in size than ε₂ in both, and no such range is 0.05 eV wide. Within that stretch it comes nearest at 7.56 eV, where ε is −0.15 + 3.2i nearly perpendicular to the ab plane and 0.13 + 2.9i at 9° from a."]}, "run_times": {"this_property": ["r²SCAN single point with independent-particle optics (10 atoms, 540 k-points, 270-point k-mesh for the optics, 157 bands, k·p interpolation between the k-points): 74 s on 16 vCPUs (AMD EPYC)."]}}